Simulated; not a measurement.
{"formula": "C11H20N2O3", "space_group": "P1", "property": "refractive index and optical absorption", "method": {"name": "r²SCAN+rVV10 by independent particles, moved to HSE06's gap, without excitons, local fields, phonons or spin–orbit coupling", "program": "dft", "known_error": "In our tests on three crystals of molecules or rare-gas atoms the refractive index was 6 to 9% too high, partly because their relaxed cells are denser than the measured ones."}, "notes": ["The onsets rest on HSE06's gap, which is too narrow in such crystals, and leave out excitons, which lower a real edge and so take back much of that error, or reverse it. In our two tests, that gap lay 0.3 and 0.4 eV above the measured edge of absorption.", "Coordinates of k are in the reciprocal axes of the conventional cell.", "The remaining notes are on the crystal's structure and ground state.", "In a crystal of molecules, the gap in r²SCAN+rVV10 was typically 35 to 45% narrower than by G₀W₀ in our tests."], "values": {"refractive_index_at_long_wavelengths": 1.59, "electronic_permittivity": 2.52, "refractive_index_at_589_nm": 1.6, "refractive_index_at_589_nm_by_polarisation": {"at 31° from b": 1.56, "at 29° from c": 1.61, "at 52° from a": 1.63}, "birefringence_at_long_wavelengths": 0.066, "birefringence_at_589_nm": 0.07, "abbe_number": 62, "onset_of_direct_absorption_at_1_per_μm_eV": 6.45, "onset_above_band_gap_eV": 0.08, "onset_of_direct_absorption_at_10_per_μm_eV": 6.45, "direct_absorption_at_589_nm_per_μm": 0, "efficiency_of_an_ideal_solar_cell_0.5_μm_thick_by_direct_absorption_percent": 0.0}, "structure": {"cell": {"a": 5.873, "b": 6.863, "c": 7.67, "alpha": 89.38, "beta": 98.74, "gamma": 107.97}, "sites": [["C", "1a", 0, 0, 0], ["C", "1a", 0.015, 0.848, 0.8643], ["C", "1a", 0.0537, 0.6678, 0.4796], ["C", "1a", 0.1666, 0.3528, 0.1381], ["C", "1a", 0.2257, 0.1875, 0.0395], ["C", "1a", 0.4376, 0.132, 0.1448], ["C", "1a", 0.5506, 0.4189, 0.6029], ["C", "1a", 0.6395, 0.2324, 0.6459], ["C", "1a", 0.7238, 0.8307, 0.4069], ["C", "1a", 0.7984, 0.6557, 0.8395], ["C", "1a", 0.8771, 0.7547, 0.5523], ["H", "1a", 0.0153, 0.3943, 0.064], ["H", "1a", 0.1165, 0.2991, 0.2663], ["H", "1a", 0.1783, 0.6311, 0.5855], ["H", "1a", 0.1565, 0.7785, 0.3948], ["H", "1a", 0.1782, 0.8013, 0.8992], ["H", "1a", 0.1946, 0.9959, 0.6597], ["H", "1a", 0.2793, 0.2503, 0.9147], ["H", "1a", 0.3235, 0.4909, 0.1615], ["H", "1a", 0.3958, 0.0808, 0.2754], ["H", "1a", 0.3865, 0.4002, 0.6605], ["H", "1a", 0.4798, 0.0094, 0.0796], ["H", "1a", 0.5017, 0.4198, 0.4597], ["H", "1a", 0.6009, 0.2647, 0.1621], ["H", "1a", 0.5781, 0.8664, 0.4585], ["H", "1a", 0.6519, 0.7176, 0.2974], ["H", "1a", 0.8365, 0.9704, 0.3555], ["H", "1a", 0.8404, 0.0481, 0.9545], ["H", "1a", 0.9312, 0.0488, 0.6744], ["H", "1a", 0.9669, 0.9156, 0.1201], ["H", "1a", 0.9533, 0.5279, 0.4012], ["O", "1a", 0.4797, 0.0626, 0.6543], ["O", "1a", 0.7045, 0.5562, 0.9573], ["O", "1a", 0.8628, 0.2598, 0.6634], ["N", "1a", 0.0139, 0.9296, 0.6835], ["N", "1a", 0.7287, 0.6119, 0.6647]], "relaxed_in": "r²SCAN+rVV10", "starting_structure": "a measured one from the Crystallography Open Database"}, "ground_state": {"method": "r²SCAN+rVV10", "program": "dft", "energy_above_hull_meV_per_atom": 101, "magnetic_order": "none"}, "notes_on_the_results": {"notes": ["Every transition is moved up by 1.18 eV, which makes the least direct gap 6.45 eV, as in HSE06. The band gap in HSE06 is 6.37 eV, and without phonons nothing is absorbed between the two.", "The transition across r²SCAN+rVV10's least direct gap, at a point near k = (0.05, −0.39, 0.15), is weak: its Kane energy 2|p|²/m is 0.69 eV, as a mean over polarisations. The first transition at that point whose mean Kane energy is 1 eV or more lies 1.51 eV higher. But absorption is strong just above that gap, so the transition across the least direct gap doesn't describe the edge.", "Some polarisation reaches 1 per μm at 6.45 eV, and at 7.25 eV all of them do, a spread of 0.80 eV. The first polarisation lies at 25° from c and the last at 46° from a, 46° apart.", "Up to 13 eV, the mean ε₂, smoothed by 0.1 eV, has peaks of 1.1 at 6.6 eV, 1.9 at 8.0 eV and 0.91 at 8.6 eV.", "The remaining notes are on the crystal's structure and ground state.", "Its volume ends 7% smaller than in the measured structure from which it began. The calculation leaves out thermal and zero-point expansion."]}, "run_times": {"this_property": ["HSE06 single point with band energies (36 atoms, 24 k-points, bands at 6 k-points): 25 s on 16 vCPUs (AMD EPYC).", "r²SCAN+rVV10 single point with independent-particle optics (36 atoms, 60 k-points, 124 bands, k·p interpolation between the k-points): 30 s on 16 vCPUs (AMD EPYC).", "r²SCAN+rVV10 single point with independent-particle optics (36 atoms, 60 k-points, 1 k-point for the optics, 55 empty bands): 23 s on 16 vCPUs (AMD EPYC).", "Together these used 21 vCPU-minutes."]}}